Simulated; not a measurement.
{"formula": "SrLaMnSnO6", "space_group": "P1", "property": "surface energy and band edges", "of": {"face": "(1 1 2)", "terminations": ["O, with 3 O at 0.13 Å beneath it as cut", "4 O, with O at 0.65 Å beneath it as cut"]}, "method": {"name": "r²SCAN+U (U = 1.7 eV on Mn) on a slab", "program": "dft"}, "notes": ["The slab's two sides differ, so its energy and stress are their means, and any pair of numbers is in the order of the terminations.", "With a U, the d or f electrons at a face may have several states, and no other was sought.", "The slab is bare and stoichiometric. A learned potential (PET-OMat) chose its cut.", "The values leave out spin–orbit coupling.", "The remaining notes are on the crystal's structure and ground state.", "In our tests on oxides, the gap in r²SCAN with a U missed measured ones by 0.5 eV on average, and was about as often too wide as too narrow.", "r²SCAN+U can choose the wrong magnetic order, or give one to a crystal that really has none.", "With a U, an order of the d orbitals can distort a crystal far more than it really does."], "caution": "Some of these results are doubtful; see the notes after them.", "values": {"mean_surface_energy_J_per_m2": null, "ionisation_energy_eV": null, "electron_affinity_eV": null}, "structure": {"cell": {"a": 5.713, "b": 5.761, "c": 7.825, "alpha": 89.38, "beta": 89.6, "gamma": 86.27}, "sites": [["Sr", "1a", 0, 0, 0], ["Sr", "1a", 0.4937, 0.5571, 0.5018], ["La", "1a", 0.007, 0.0736, 0.5006], ["La", "1a", 0.5118, 0.4932, 0.0029], ["Mn", "1a", 0.0031, 0.5335, 0.2507], ["Mn", "1a", 0.5003, 0.0294, 0.752], ["Sn", "1a", 0.5024, 0.0269, 0.2519], ["Sn", "1a", 0.9996, 0.536, 0.7509], ["O", "1a", 0.0853, 0.547, 0.0091], ["O", "1a", 0.1976, 0.8096, 0.7095], ["O", "1a", 0.2226, 0.8342, 0.2926], ["O", "1a", 0.2753, 0.3218, 0.289], ["O", "1a", 0.284, 0.2998, 0.7089], ["O", "1a", 0.4324, 0.0579, 0.9928], ["O", "1a", 0.5854, 0.0141, 0.5105], ["O", "1a", 0.7011, 0.7521, 0.7968], ["O", "1a", 0.7178, 0.7298, 0.2085], ["O", "1a", 0.7686, 0.2383, 0.2153], ["O", "1a", 0.7869, 0.2708, 0.7899], ["O", "1a", 0.9311, 0.5114, 0.4916]], "relaxed_in": "r²SCAN+U (U = 1.7 eV on Mn)", "starting_structure": "a calculated one from the Alexandria database", "slab": {"atoms": 120, "thickness_A": 17.3, "surface_cell": {"a": 7.85, "b": 11.39, "gamma": 89.8}}}, "ground_state": {"method": "r²SCAN+U", "program": "dft", "energy_above_hull_meV_per_atom": 33, "magnetic_order": "ferromagnetic"}, "notes_on_the_results": {"notes": ["As cut, the slab has an electric field inside, from a polar cut or from charge that passes between its sides, and it wasn't relaxed. Another termination of this face needn't have one. Such a field tilts a slab's levels, and makes its energy depend on its thickness. So its figures are unreliable, and none is given as a value.", "The cut breaks 6.7 La–O (2.47 to 2.92 Å), 6.7 Sr–O (2.54 to 2.87 Å), 4.5 Mn–O (2.23 to 2.25 Å) and 4.5 Sn–O (2.07 to 2.09 Å) bonds per nm², besides 6.7 Sr–O (3.20 to 3.40 Å) contacts, for the two new faces together.", "The remaining notes are on the crystal's structure and ground state.", "The crystal's relaxation began in space group Pc with 20 atoms in the primitive cell, and didn't keep that symmetry.", "The gap depends on the magnetic order: on the k-points of the final runs in r²SCAN+U, an order with opposed spins at +3.6 meV per Mn has a gap about 0.6 eV wider than the given order's."], "on_the_method": {"known_error": "None applies, since it gives no value."}}, "run_times": {"this_property": ["The learned potential PET-OMat, first guess at the structure, which DFT may not use (40 atoms): 12 s on 4 vCPUs (AMD EPYC).", "The learned potential PET-OMat, screening and relaxations of candidate slabs, 8 runs: from 9 s (at most 96 atoms) to 7.8 min (at most 200 atoms, 7 faces) on 16 vCPUs (AMD EPYC), summing to 24 min.", "r²SCAN+U single point, 19 runs (spin-polarised): from 63 s (40 atoms, 72 k-points) to 25 min (200 atoms, 9 k-points, cell with vacuum) on 16 vCPUs (AMD EPYC), summing to 2.1 h.", "r²SCAN+U single point, 5 runs (spin-polarised, cell with vacuum): from 12 min (120 atoms, 35 k-points) to 36 min (200 atoms, 25 k-points) on 32 vCPUs (AMD EPYC), summing to 95 min.", "r²SCAN+U relaxation in a fixed cell, 3 runs (spin-polarised): from 3.1 min (80 atoms, 6 k-points, cell with vacuum, 7 steps) to 7.2 min (120 atoms, 6 k-points, cell with vacuum, 7 steps) on 16 vCPUs (AMD EPYC), summing to 14 min.", "r²SCAN+U single point with band energies, 3 runs (spin-polarised): from 15 s (20 atoms, 36 k-points, bands at 1 k-point) to 9.2 min (120 atoms, 12 k-points, bands at 17 k-points, cell with vacuum) on 16 vCPUs (AMD EPYC), summing to 9.9 min.", "HSE06 single point with band energies (20 atoms, 36 k-points, bands at 1 k-point, spin-polarised): 58 s on 16 vCPUs (AMD EPYC).", "Together these used 97 vCPU-hours.", "These runs were for 8 cuts of its faces together."]}}